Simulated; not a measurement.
{"formula": "CrN", "space_group": "Fm-3m", "property": "vacancy", "of": {"defect": "Cr vacancy", "charge": 0}, "method": {"name": "r²SCAN supercell, relaxed in a fixed cell", "program": "dft", "known_error": "In 25 pure metals the vacancy's energy was 0.3 eV from the measured one on average and up to 1.1 eV off, and five vacancies other than O's in compounds with a gap were 0.2 to 1.1 eV too low; no alloy or metallic compound was checked, and of magnetic compounds only two oxides, whose O vacancies were 0.3 and 0.9 eV too high."}, "notes": ["It is in an antiferromagnetic supercell of 96 atoms that repeats every 10.1 Å.", "In the compound the chemical potential of Cr is at most its element's, and wherever it is lower, the vacancy costs less by as much.", "This functional tends to spread holes that may really be localised, with a distortion and a deep level, and no starting structure was made to localise a single one.", "Only the neutral defect was calculated, though in a crystal with a gap a charged one may cost less.", "The remaining notes are on the crystal's structure and ground state.", "r²SCAN can choose the wrong magnetic order, or give one to a crystal that really has none."], "caution": "Some of these results are doubtful; see the notes after them.", "structure": {"cell": {"a": 4.142}, "sites": [["Cr", "4a", 0, 0, 0], ["N", "4b", 0.5, 0.5, 0.5]], "relaxed_in": "r²SCAN", "starting_structure": "a measured one from the Crystallography Open Database"}, "values": {"formation_energy_with_its_atom_put_in_its_element_eV": 3.72, "the_same_with_no_atom_moved_eV": 4.91, "element_as": "antiferromagnetic bcc Cr (space group Im-3m)", "change_of_net_moment_muB": null}, "ground_state": {"method": "r²SCAN", "program": "dft", "energy_above_hull_meV_per_atom": 0, "magnetic_order": "antiferromagnetic"}, "notes_on_the_results": {"notes": ["Relaxing moves the nearest atoms: 6 N by 0.09 Å outwards.", "It has a net moment of 2.94 μB. This cell's electrons don't divide between the spins in whole numbers, as a lone defect's would, so its moment is unsure. The crystal's gap in r²SCAN is 0.29 eV, and the vacancy leaves 3.0 holes in the valence band or near it. Electrons or holes crowd the band of so small a cell, and an estimate of that, 0.12 eV, has been taken off the energy. Even so, the vacancy's energy can lie 0.5 eV from a lone one's.", "A learned potential (PET-OMat) gave DFT its first guess, and found no other low minimum by pushing the atoms around this vacancy. Four further starting structures for DFT had a new bond between two of the vacancy's anions. Those gave no clearly lower form. Also relaxed: the same site from a starting structure with bonded anions, 3.14 eV higher (its largest move is N's 1.01 Å and its shortest new contact is N–N at 1.49 Å).", "The remaining notes are on the crystal's structure and ground state.", "In its magnetic order, a distortion strains the crystal by up to 1.7% and shifts atoms by up to 0.08 Å, which is averaged out in the structure that is given.", "Calculated moments can open a gap as narrow as this crystal's in one that is really a metal, as r²SCAN's do in TaSe₂, though a real gap may also be wider."]}, "run_times": {"this_property": ["The learned potential PET-OMat, relaxations of a supercell with a vacancy (95 atoms, 1 defect position): 54 s on 16 vCPUs (AMD EPYC).", "r²SCAN relaxation in a fixed cell, 6 runs (16 k-points, spin-polarised): from 95 s (96 atoms, 5 steps) to 9.5 min (95 atoms, 16 steps) on 16 vCPUs, summing to 28 min.", "r²SCAN single point, 7 runs (95 atoms, spin-polarised): from 62 s (16 k-points) to 2.6 min (45 k-points) on 16 vCPUs (AMD EPYC), summing to 12 min.", "r²SCAN single point, 2 runs (8 atoms, spin-polarised): 4 s (192 k-points) and 5 s (540 k-points) on 4 vCPUs (AMD EPYC).", "Together these used 11 vCPU-hours.", "Its runs, timed or not, include those on the perfect crystal, but not any shared ones behind its element's energy."]}}